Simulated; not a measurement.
{"film": "amorphous In–Ga–Zn oxide (In:Ga:Zn = 1:1:2)", "defect": "an oxygen vacancy", "method": "Plane-wave PAW DFT in VASP 6.6.1, with the potentials In_d, Ga_d_GW, Zn, O and H, at 450 eV, in a periodic amorphous cell of about 72 metal atoms, made self-consistent at the one k-point (¼, ¼, ¼). Each run begins with a rough one in PBEsol, which in a charged cell gives a BRMIX warning, as it starts from neutral atoms. Every run is a single point at a structure that r²SCAN relaxed in our DFT code, in a cell that a learned potential had quenched. A defect's structure is a minimum from a search about one site. It needn't be the lowest there, nor its charge the stable one. The cell has one defect for about 100 O, and a uniform background cancels any charge. Its O are matched to the perfect film's by the least movement, which also names any vacant site, and a distance from the defect is from the nearest of that site and its H. r²SCAN and LAK are meta-GGAs, and HSE06 is a screened hybrid. A shift is a core electron's binding energy, as XPS sees it, less its element's mean in the perfect cell. An initial-state shift has no hole, and is that of the depth of r²SCAN's 1s level, for the metals too. A shift with the hole comes from the cost in total energy of taking an electron from one atom's O 1s, In 3d, Ga 2p or Zn 2p shell and out of the cell, while the valence electrons relax, without spin, and the atoms and the other core electrons are held. That cost less the 1s level's depth is set against its mean over eight O, or two atoms of that metal, drawn at random from the perfect cell, and the difference is added to the initial-state shift. A defect's cell is aligned with the perfect one on the levels of the half of the atoms that lie furthest from the defect. The atoms described are any hydroxyl's O, the nearest metal to any H on metal and, where electrons are trapped, the nearby metal or pair of metals whose spheres gain most s electrons in r²SCAN. Beside an H, those must also match the metals that hold the electrons in our DFT code. If that leaves no O or no metal, the most changed one is added, which is that within 4 Å whose 1s level the defect moves most, up or down. In, Ga and Zn count as bonded to O within 2.65, 2.35 and 2.5 Å, and to H within 2.45, 2.2 and 2.25, and H to O within 1.3.", "film's_making": "The film is modelled by 8 cubic, periodic and stoichiometric cells of 162 atoms, with no surface and no hydrogen of their own. A learned potential cooled each from a melt, at 30 K/ps from 1,900 to 700 K, at no pressure. Most compositions were cooled more slowly, but those like this one then tend to crystallise. r²SCAN relaxed the cells to zero pressure, though a cube keeps a shear stress of about 1 GPa, and aged them: it put a vacancy (neutral, and +2) or a proton at each O, or a hydride beside each metal atom, relaxed, undid that and relaxed again, and kept any form that was over 0.04 eV lower with no O–O or metal–metal bond. A wider search can still find lower ones. A sputtered or ALD film isn't made so, and its structure may differ.", "known_errors": "An initial-state shift can have the wrong sign beside a defect: in our first 450 or so defects, r²SCAN's hole added 0.4 to 1.0 eV at a hydroxyl, and took 0.3 to 1.0 eV from a metal with trapped electrons, 0.2 ± 0.1 from a hydride's metal and 0.1 ± 0.2 from an O beside a vacancy. Beside a charged defect that was alone, with no free carriers, the shifts would be roughly 0.2 eV higher for each positive charge and lower for each negative one, which can be 100% of them, and that isn't added. The few drawn atoms leave the zero of the shifts with a hole unsure by about 0.04 eV, or 8% of a shift of 0.5 eV. In five defects' cells, a cutoff of 600 eV or four k-points moved r²SCAN's shifts by at most 0.01 eV, or 2% of their mean size. Between gases, such shifts were within about 5% of those of PySCF with all electrons, though each metal had only two or three gases. No larger cell was tried, and no second code has repeated a film.", "lab_check": "Against hydroxyls' measured O 1s shifts in eight crystalline hydroxides and oxyhydroxides, r²SCAN's were 14% (0.16 eV) off on average, mostly too small, which passes our bar of 25%. LAK's and HSE06's were 12% off. In amorphous InGaZnO₄, ZnGa₂O₄ and ZnAl₂O₄, seven separations of O 1s from a metal's line, less the same in that metal's own oxide, were 92% (0.23 eV) off in r²SCAN, which misses that bar, though the sources themselves scatter by 0.1 to 0.3 eV. The shifts of metal–metal bonds in GaSe and InSe had the right sign and were 33% too small, but are too few for a test. No shift at a vacancy or a hydride was checked.", "series": "XPS shifts: oxygen vacancies in amorphous In–Ga–Zn oxide (In:Ga:Zn = 1:1:2)", "cell": {"name": "cell 6, site 156", "atoms_with_no_defect": "In18 Ga18 Zn36 O90", "side_Å": 12.8, "film's_density_g/cm³": 5.67}, "charge": "0", "metals_about_the_vacant_site_in_the_perfect_film": "Ga2Zn", "atoms_within_4_Å_of_the_defect_or_described_below,_by_their_numbers_in_this_cell,_xyz_in_Å": "the vacant site: 0.00 0.00 0.00; Ga 35: 0.74 0.69 1.05; Ga 19: -1.14 -1.03 1.00; O 111: 2.56 0.39 0.62; O 153: -2.55 -1.12 -0.25; O 131: 0.58 2.78 0.64; O 108: -2.08 2.03 -0.32; O 147: -0.46 -2.79 1.05; O 144: 0.54 0.73 2.97; Ga 21: -3.06 0.53 -0.84; O 140: -0.20 -2.39 -2.25; O 95: 2.18 -2.47 0.21; Zn 63: 0.65 -3.16 -0.70; O 98: -2.23 -0.60 2.46; Zn 61: 3.22 -1.05 -0.61; O 73: 0.18 2.60 -2.38; Zn 41: -1.72 2.34 -2.27; Ga 31: -1.23 3.45 0.39; O 137: -2.55 0.63 -2.60; Ga 30: 1.69 3.18 -1.20; Zn 40: -1.29 0.48 3.70; Ga 23: 0.58 -1.49 -3.64", "about_this_form": ["The film doesn't go back once this defect is undone, so its changes include a lasting rearrangement."], "atoms": [{"line": "O 1s of atom 131", "is": "the most changed O within 4 Å", "neighbours_(and_how_many_O_each_metal_has)": "Ga at 1.95 Å (4 O), Zn at 2.05 Å (4 O), Ga at 2.14 Å (3 O), Ga at 2.19 Å (5 O)", "from_the_defect_Å": 2.92, "in_the_perfect_film": "Ga at 1.91 Å (4 O), Ga at 1.94 Å (4 O), Zn at 1.95 Å (4 O)", "moved_from_there_Å": 0.34, "initial-state_shift_in_r²SCAN_eV": 0.97, "of_which_the_change_from_the_perfect_film_eV": 0.46, "shift_with_the_hole_eV": {"r²SCAN": 0.76, "LAK": 0.78, "HSE06": 0.77}}, {"line": "Ga 2p of atom 35", "is": "a metal with a share of the trapped electrons", "neighbours": "O at 1.90, 1.93 and 2.14 Å; nearest metal Ga at 2.55 Å", "from_the_defect_Å": 1.46, "in_the_perfect_film": "O at 1.84, 1.87, 1.87 and 1.91 Å; nearest metal Zn at 3.11 Å", "moved_from_there_Å": 0.45, "s_electrons_gained_in_r²SCAN": 0.13, "initial-state_shift_in_r²SCAN_eV": 0.38, "of_which_the_change_from_the_perfect_film_eV": 0.19, "shift_with_the_hole_eV": {"r²SCAN": -0.06, "LAK": -0.05, "HSE06": -0.06}}, {"line": "Ga 2p of atom 19", "is": "a metal with a share of the trapped electrons", "neighbours": "O at 1.87, 1.88 and 1.89 Å; nearest metal Ga at 2.55 Å", "from_the_defect_Å": 1.83, "in_the_perfect_film": "O at 1.84, 1.85, 1.86 and 1.88 Å; nearest metal Ga at 3.10 Å", "moved_from_there_Å": 0.23, "s_electrons_gained_in_r²SCAN": 0.07, "initial-state_shift_in_r²SCAN_eV": -0.14, "of_which_the_change_from_the_perfect_film_eV": 0.21, "shift_with_the_hole_eV": {"r²SCAN": -0.6, "LAK": -0.64, "HSE06": -0.64}}], "other_atoms_within_4_Å": {"columns": "the atom (and its neighbours), its distance from the defect in Å, its initial-state shift in r²SCAN, and the change in that from the perfect film, in eV", "rows": ["O 111 (InGaZn) 2.66 -0.04 -0.14", "O 153 (InGa2) 2.79 -0.06 0.23", "O 108 (Ga2Zn) 2.93 -0.37 0.35", "O 147 (Ga2Zn) 3.01 -0.28 -0.04", "O 144 (Ga2Zn) 3.11 0.07 -0.24", "Ga 21 (4 O) 3.22 -0.38 0.11", "O 140 (InGaZn) 3.29 -0.39 0.06", "O 95 (GaZn2) 3.30 -0.14 -0.05", "Zn 63 (5 O) 3.31 -0.19 0.04", "O 98 (GaZn2) 3.37 -0.62 -0.12", "Zn 61 (4 O) 3.44 -0.22 -0.01", "O 73 (Ga2Zn) 3.53 -0.07 -0.34", "Zn 41 (4 O) 3.69 0.09 0.17", "Ga 31 (4 O) 3.69 0.12 0.26", "O 137 (GaZn2) 3.70 -0.62 -0.04", "Ga 30 (5 O, was 4 O) 3.80 0.33 0.04", "Zn 40 (4 O) 3.95 -0.67 -0.15", "Ga 23 (4 O) 3.97 -0.21 -0.03"]}, "initial-state_shifts_in_r²SCAN_of_the_cell's_89_O": {"mean_change_from_the_perfect_film_of_the_11_within_4_Å_eV": 0.01, "greatest_eV": {"here": 1.33, "at_the_same_sites_in_the_perfect_film": 1.36}, "number_over_+0.8_eV": {"here": 3, "at_the_same_sites_in_the_perfect_film": 3}}, "mean_seconds_for_one_hole_on_16_vCPUs,_with_the_last_two_starting_from_r²SCAN's_orbitals": {"the start in PBEsol": 250, "r²SCAN": 434, "LAK": 458, "HSE06": 2581}, "run_times": ["r²SCAN ground state, with core levels and field gradients, in VASP, 2 runs (161 to 162 atoms): 538 to 575 s each on 16 vCPUs (AMD EPYC, Intel Xeon).", "single points with a core hole in r²SCAN, then LAK, then HSE06, in VASP, 3 runs (161 atoms): 3,230 to 4,167 s each on 16 vCPUs (AMD EPYC, Intel Xeon).", "LAK ground state, with core levels and field gradients, in VASP (161 atoms): 626 s on 16 vCPUs (AMD EPYC).", "HSE06 ground state, with core levels and field gradients, in VASP (161 atoms): 2,650 s on 16 vCPUs (Intel Xeon)."]}